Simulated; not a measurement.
{"formula": "LaMgB3O7", "space_group": "Cmme", "property": "relaxed structure and formation energy", "method": {"name": "r²SCAN", "program": "dft", "known_error": "On oxides and halides in our tests, it missed measured formation enthalpies by 0.07 eV per atom and volumes by 1% on average. Its competing phases and elements may have used any of our builds. Put on one zero, their energies agreed within 0.13 meV per atom in nine of ten, but about one magnetic run in fifty ended in another state."}, "notes": ["A learned potential took the relaxation's first steps, and DFT finished it. No distortion of lower symmetry was looked for, except any that an order of spins or orbitals brings, so the crystal may be unstable against one.", "The hull is built from a list of measured and predicted phases of these elements, in the same method. Most of those were relaxed by a learned potential and then loosely by DFT, which in a few left the potential's cell as it was.", "A label such as B1 counts that element's sites, in the structure's order.", "Our list of phases has no other structure of this formula, so none was compared.", "The gap in r²SCAN is typically 20 to 30% too narrow, by our tests."], "structure": {"cell": {"a": 8.055, "b": 11.858, "c": 4.594}, "sites": [["La", "4e", 0.25, 0.25, 0], ["Mg", "4c", 0, 0, 0], ["B", "4b", 0.25, 0, 0.5], ["B", "8m", 0, 0.135, 0.4589], ["O", "4g", 0, 0.25, 0.3239], ["O", "8m", 0, 0.1385, 0.7629], ["O", "16o", 0.1476, 0.0755, 0.3158]], "relaxed_in": "r²SCAN", "before_relaxation": {"source": "a guess, made by putting other elements into another crystal's structure, and relaxing or resizing it with learned potentials", "space_group": "Cmme", "cell": {"a": 8.059, "b": 11.854, "c": 4.598}, "sites": [["La", "4e", 0.25, 0.25, 0], ["Mg", "4c", 0, 0, 0], ["B", "4b", 0.25, 0, 0.5], ["B", "8m", 0, 0.1348, 0.4593], ["O", "4g", 0, 0.25, 0.3248], ["O", "8m", 0, 0.1384, 0.7627], ["O", "16o", 0.1474, 0.0753, 0.3161]]}}, "values": {"formation_energy_eV_per_atom": -3.015, "energy_above_hull_meV_per_atom": 1, "cohesive_energy_eV_per_atom": 6.69, "band_gap_eV": 4.93, "gap_is_direct": true, "least_direct_gap_eV": 4.93, "density_g_per_cm3": 4.66, "volume_Å3_per_atom": 9.14, "magnetic_order": "none", "dimensions_of_bonding": 3, "is_polar": false, "nearest_neighbours_Å": {"B–O": 1.4, "Mg–O": 1.97, "La–O": 2.5}, "neighbours": {"La": "10 O (2 at 2.50, 4 at 2.64 and 4 at 2.66 Å)", "Mg": "6 O (2 at 1.97 and 4 at 2.08 Å) [MgO₆ octahedron, angles 70 to 110°]", "B1 and B2": "4 O at 1.40 to 1.53 Å", "O1": "2 B at 1.50 Å (131° apart) and 2 La at 2.50 Å", "O2": "1 B at 1.40 Å, 1 Mg at 1.97 Å and 2 La at 2.64 Å", "O3": "2 B at 1.48 and 1.53 Å (118° apart), 1 Mg at 2.08 Å and 1 La at 2.66 Å"}, "shortest_distances_of_other_pairs_Å": {"La–Mg": 3.58}, "lowest_mixture_of_other_formulas": [{"formula": "LaMgB5O10", "space_group": "P2_1/c", "share_of_atoms": 0.472, "formation_energy_eV_per_atom": -2.912, "structure_is_from": "the Materials Project"}, {"formula": "LaBO3", "space_group": "Pnma", "share_of_atoms": 0.278, "formation_energy_eV_per_atom": -3.343, "structure_is_from": "the Materials Project"}, {"formula": "Mg2B2O5", "space_group": "P2_1/c", "share_of_atoms": 0.25, "formation_energy_eV_per_atom": -2.85, "structure_is_from": "the Materials Project"}], "energy_above_that_mixture_meV_per_atom": 1}, "notes_on_the_results": {"notes": ["Through its 10 O, La shares faces with 2 La, edges with 4 Mg and 4 B, and corners with 8 B. Through its 6 O, Mg shares edges with 4 La and 2 B, and corners with 6 B. Through its 4 O, B1 shares corners with 4 La, 4 Mg and 4 B (B–O–B 118°). Through its 4 O, B2 shares edges with 2 La and 1 Mg, and corners with 2 La, 1 Mg and 3 B (B–O–B 118 to 131°).", "The formation energy is relative to double hcp La, hcp Mg, α-rhombohedral B and O₂ molecules.", "The relaxed crystal is itself among the listed phases, one built by analogy with a form of LaNiB₃O₇.", "No moments survive from a start with parallel spins.", "The band gap is direct, at Γ. The valence bands are as high at a point near k = (0.22, 0, 0), to within 0.01 eV. Here k is in the reciprocal axes of the conventional cell."]}, "run_times": {"relaxation_and_ground_state": ["The learned potential PET-MAD, first guess at the structure, which DFT may not use (24 atoms): 10 s on 4 vCPUs (AMD EPYC).", "r²SCAN single point (24 atoms, 54 k-points, spin-polarised): 15 s on 4 vCPUs (AMD EPYC).", "r²SCAN single point (24 atoms, 192 k-points): 9 s on 16 vCPUs (AMD EPYC).", "r²SCAN relaxation (24 atoms, 54 k-points, 7 steps): 9 s on 16 vCPUs (AMD EPYC).", "r²SCAN single point with band energies (24 atoms, 54 k-points, bands at 70 k-points): 9 s on 16 vCPUs (AMD EPYC).", "r²SCAN single point with band energies, 2 runs (24 atoms, 54 k-points): 13 s (bands at 7 k-points) and 19 s (bands at 22 k-points) on 4 vCPUs (AMD EPYC).", "Together these used 11 vCPU-minutes."]}}